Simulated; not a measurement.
{"formula": "Na2AgF4", "space_group": "P2_1/c", "property": "effective masses", "method": {"name": "r²SCAN without spin–orbit coupling or phonons, as the bare bands' conductivity masses, averaged over each edge's carriers at 300 K", "program": "The DFT code and BoltzTraP2 26.3.1", "known_error": "We have no test on magnets or on bands as narrow as its electrons' and holes', whose masses depend strongly on the functional, and whose real carriers often hop as small polarons."}, "notes": ["A carrier's mass is the harmonic mean over directions.", "The distance to the next band is the least at one k-point, among the states within 0.1 eV of the edge.", "The moments are held in their order, which a real crystal may have lost at 300 K. Another order, even of nearly the same energy, can halve or double a heavy mass.", "Values are capped at 50 mₑ. A heavier mass is only rough, and the interpolation's noise can make it far too light.", "The remaining notes are on the crystal's structure and ground state.", "r²SCAN can choose the wrong magnetic order, or give one to a crystal that really has none."], "caution": "Some of these results are doubtful; see the notes after them.", "structure": {"cell": {"a": 3.305, "b": 10.306, "c": 6.121, "beta": 114.6}, "sites": [["Na", "4e", 0.257, 0.1496, 0.5343], ["Ag", "2a", 0, 0, 0], ["F", "4e", 0.0243, 0.6716, 0.6857], ["F", "4e", 0.4277, 0.5607, 0.2053]], "relaxed_in": "r²SCAN", "starting_structure": "a calculated one from the Materials Project"}, "values": {"electron_mass_mₑ": 28, "electron_masses_by_direction_mₑ": {"at 28° from [101]": 9.6, "along b": "over 50", "at 7° from [10−1]": "over 50"}, "electron_density_of_states_mass_mₑ": 26, "effective_density_of_conduction_states_at_300_K_per_cm3": 3.3e+21, "distance_to_the_next_conduction_band_of_its_spin_eV": 0.0, "hole_mass_mₑ": 28, "hole_masses_by_direction_mₑ": {"at 29° from [101]": 9.3, "along b": "over 50", "at 7° from [10−1]": "over 50"}, "hole_density_of_states_mass_mₑ": 27, "effective_density_of_valence_states_at_300_K_per_cm3": 3.5e+21, "distance_to_the_next_valence_band_of_its_spin_eV": 0.0}, "ground_state": {"method": "r²SCAN", "program": "dft", "energy_above_hull_meV_per_atom": 0, "magnetic_order": "antiferromagnetic"}, "notes_on_the_results": {"notes": ["Electrons: 9.62 mₑ at 28° from [101], 480 along b and 1300 at 7° from [10−1], with a harmonic mean of 28.1. Their density-of-states mass, with all bands and valleys, is 26.1 mₑ. At the edge's own wavevector, the next band of its spin lies 0.02 eV higher. Among the states within 0.1 eV of the edge, that vertical distance falls to zero.", "Holes: 9.33 mₑ at 29° from [101], 740 along b and 1800 at 7° from [10−1], with a harmonic mean of 27.5. Their density-of-states mass, with all bands and valleys, is 26.9 mₑ. At the edge's own wavevector, the next band of its spin lies 0.01 eV lower. Among the states within 0.1 eV of the edge, that vertical distance falls to zero.", "The gap of these bands, 1.34 eV, is well under HSE06's, 3.07, so their edges may be other states than the real ones, or have other shapes.", "The magnetic cell is twice as large as the crystal's primitive cell. That folds the bands, so the next band can be the same one, brought from another wavevector.", "The remaining notes are on the crystal's structure and ground state.", "Without a U, the gap in r²SCAN of a compound with moments on an open d shell can be several times too narrow."]}, "run_times": {"this_property": ["r²SCAN single point with band energies, 5 runs (28 atoms, 108 k-points, spin-polarised): from 15 s (bands at 1 k-point) to 90 s (bands at 320 k-points) on 16 vCPUs (AMD EPYC), summing to 4.6 min.", "BoltzTraP2, band interpolation and Boltzmann transport (28 atoms, 8 bands, 174 irreducible k-points): 3 s on 4 vCPUs (AMD EPYC).", "Together these used 73 vCPU-minutes."]}}